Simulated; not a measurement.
{"formula": "La2Pd2Pt4Si", "space_group": "I4/mmm", "property": "orbital make-up of the electronic states", "method": {"name": "r²SCAN, with Löwdin's projections of the states", "program": "our DFT code", "known_error": "In our tests on 61 crystals, our DFT code and VASP agreed within 0.05 eV on a centre and 1 point on a share nine times in ten, but another choice of orbitals often changes a share by 10 to 60% of itself, and typically moves a centre by 0.1 eV, or by 0.3 for an early metal's d and 0.7 for a metal's p."}, "notes": ["Our DFT code projects the states on free atoms' orbitals, made orthogonal by Löwdin's method, and our own script averages over energy, so counts and shares are approximate.", "A shell's centre is the mean energy of the middle 80% of its filled states, over all its element's atoms, and its marks are the means around their 10% and 90% points. Its count includes its share of the bonds, so a formally empty shell has one too.", "Energies are from the Fermi level, and states are counted down to −12 eV, or −17 for La 5d and Si 3p. A shell may have gaps between its marks, so its centre is a mean and needn't be a level. Weight in a distant band can pull a mark far out, and the centre too.", "Densities of states are of both spins, and are converged to about 5%, except beside narrow peaks and in dips. Those at the Fermi level are averaged over about 0.1 eV, so beside a steep edge they take in its tail.", "The rest of the states lies in shells that aren't named, such as most elements' outer s, or in no orbital, as between the atoms. Most metals' empty p shells aren't projected on, so their neighbours' counts and shares take in part of that weight.", "The d shell of La is wide enough to take in part of the neighbours' states, so its weight in the filled states and at the Fermi level can be too high.", "The f shell of La is empty in the free atom, so its count is mixed in from other states, and its weight in the filled states and at the Fermi level depends much on the projection.", "These states are calculated without spin–orbit coupling, which would split Pt 5d."], "structure": {"cell": {"a": 6.228, "c": 8.787}, "sites": [["La", "4d", 0, 0.5, 0.25], ["Pd", "4e", 0, 0, 0.2747], ["Pt", "8h", 0.269, 0.269, 0], ["Si", "2a", 0, 0, 0]], "relaxed_in": "r²SCAN", "starting_structure": "a calculated one from the Alexandria database"}, "values": {"filled_shells": {"La 5d": {"electrons_per_atom": 2.0, "centre_eV": -3.68, "lower_mark_eV": -5.8, "upper_mark_eV": -1.2}, "La 4f": {"electrons_per_atom": 0.2, "centre_eV": -2.98, "lower_mark_eV": -4.8, "upper_mark_eV": -0.7}, "Pd 4d": {"electrons_per_atom": 9.3, "centre_eV": -3.36, "lower_mark_eV": -5.1, "upper_mark_eV": -1.8}, "Pt 5d": {"electrons_per_atom": 9.0, "centre_eV": -3.55, "lower_mark_eV": -5.3, "upper_mark_eV": -1.8}, "Si 3p": {"electrons_per_atom": 2.9, "centre_eV": -4.53, "lower_mark_eV": -6.7, "upper_mark_eV": -0.8}}, "states_at_the_fermi_level_per_eV_per_atom": 0.41, "mean_states_per_eV_per_atom_in_ranges_from_the_fermi_level": {"−1.5 to 0 eV": 0.37, "−0.3 to 0 eV": 0.38, "0 to 0.3 eV": 0.4, "0 to 1.5 eV": 0.52}, "shares_at_the_fermi_level_percent": {"Pt 5d": 31, "La 5d": 17, "Pd 4d": 10, "Si 3p": 10, "La 4f": 3, "the rest": 29}, "states_at_the_fermi_level_per_eV_per_atom_of_its_element": {"La 5d": 0.31, "La 4f": 0.05, "Pd 4d": 0.19, "Pt 5d": 0.29, "Si 3p": 0.37}}, "ground_state": {"method": "r²SCAN", "program": "our DFT code", "energy_above_hull_meV_per_atom": 51, "magnetic_order": "none"}, "notes_on_the_results": {"notes": ["Within 1.5 eV of the Fermi level the density of states, per eV and atom and averaged over about 0.1 eV, is highest (1.10) at the lower end of that range. Within 1.5 eV of the Fermi level it is lowest (0.17) at −0.95 eV."]}, "run_times": {"this_property": ["Our DFT code, r²SCAN single point with density of states (9 atoms, 8×8×8 k-mesh, 15×15×15 k-mesh for the density of states): 27 s on 16 vCPUs (AMD EPYC)."]}}